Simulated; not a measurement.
{"series": "surface segregation, as the face changes (dopant: S; its sublattice: anion sites; crystal: GaN; cover: none)", "what_changes": "the face", "about": "These values are gathered from the members' own records, and the series may have further members that aren't given here. A pair of members is compared in the methods that have both. The methods disagree on it if two put it in opposite orders, each by more than any stated margin, and it's otherwise too close to tell if one is within that margin. Signs are counted likewise. A percentage is null where the mean size is within the margin. Agreement between methods doesn't show that they're right.", "quantities": [{"quantity": "the segregation energy from a deep layer to the lowest site in the outermost layer of the atoms that it replaces, with any cover left in place, in eV", "methods_and_checks": ["Plane-wave PAW DFT on slabs in the DFT code, with no zero-point terms. The structures were relaxed with r²SCAN+rVV10, and any other method is a single point on those. This sort of step missed our check against measurements. Against 6 measured segregation enthalpies on Si(001) and Ge(001), r²SCAN+rVV10 was off by 0.29 eV on average (53% of their mean size), and too low in 4. On the same structures the error was 0.30 eV (53%) in HSE06-D3(BJ), 0.26 eV (47%) in rev-vdW-DF2, 0.28 eV (51%) in RPBE. Of 9 differences over 0.3 eV between those cases, r²SCAN+rVV10 had the right sign in 8, and was off by 0.39 eV (72%) on average. The references are all one laboratory's, from growth that may not have reached equilibrium, and no compound was checked. RPBE has no dispersion term, so can put a state that dispersion binds, as it does a large adsorbed molecule, far too high. The methods' agreement is therefore also counted without it. "], "members": [{"member": "(000-1)-2×2 with metal adatoms", "note": "Its own record lists a doubt. Its deep reference's carrier is trapped far from the dopant, so the value depends on that depth.", "r²SCAN+rVV10": -1.64, "HSE06-D3(BJ)": -1.57, "rev-vdW-DF2": -1.59, "RPBE": -1.6}, {"member": "(0001)-2×2 with metal adatoms", "note": "Its own record lists a doubt.", "r²SCAN+rVV10": -1.67, "HSE06-D3(BJ)": -1.79, "rev-vdW-DF2": -1.31, "RPBE": -1.23}, {"member": "(10-10)", "note": "Its own record lists a doubt. Its deep reference's carrier is trapped far from the dopant, so the value depends on that depth.", "r²SCAN+rVV10": -2.76, "HSE06-D3(BJ)": -2.76, "rev-vdW-DF2": -2.62, "RPBE": -2.69}, {"member": "(11-20)", "note": "Its own record lists a doubt. On a finer k-mesh, r²SCAN+rVV10 gives -2.48 eV. The program warned of one of its states in HSE06-D3(BJ).", "r²SCAN+rVV10": -2.62, "HSE06-D3(BJ)": -2.67, "rev-vdW-DF2": -2.32, "RPBE": -2.37}], "agreement": {"margin": 0.03, "all methods but RPBE": {"on_each_member's_sign": {"agree": 4, "disagree": 0}, "on_each_pair's_order": {"agree": 5, "disagree": 1}}, "all methods": {"on_each_member's_sign": {"agree": 4, "disagree": 0}, "on_each_pair's_order": {"agree": 5, "disagree": 1}}, "HSE06-D3(BJ) against r²SCAN+rVV10": {"on_each_member's_sign": {"agree": 4, "disagree": 0}, "on_each_pair's_order": {"agree": 5, "disagree": 0, "too_close_to_tell": 1}, "mean_difference": -0.025, "mean_absolute_difference_as_percent_of_the_mean_size": 2.8, "mean_absolute_difference_in_changes_between_members_as_percent_of_their_mean_size": 14.4}, "rev-vdW-DF2 against r²SCAN+rVV10": {"on_each_member's_sign": {"agree": 4, "disagree": 0}, "on_each_pair's_order": {"agree": 5, "disagree": 0, "too_close_to_tell": 1}, "mean_difference": 0.212, "mean_absolute_difference_as_percent_of_the_mean_size": 9.8, "mean_absolute_difference_in_changes_between_members_as_percent_of_their_mean_size": 25.3}, "RPBE against r²SCAN+rVV10": {"on_each_member's_sign": {"agree": 4, "disagree": 0}, "on_each_pair's_order": {"agree": 5, "disagree": 0, "too_close_to_tell": 1}, "mean_difference": 0.2, "mean_absolute_difference_as_percent_of_the_mean_size": 9.2, "mean_absolute_difference_in_changes_between_members_as_percent_of_their_mean_size": 32.0}}}, {"quantity": "the segregation energy from a deep layer to the lowest site in the second outermost layer of the atoms that it replaces, with any cover left in place, in eV", "methods_and_checks": ["Plane-wave PAW DFT on slabs in the DFT code, with no zero-point terms. The structures were relaxed with r²SCAN+rVV10, and any other method is a single point on those. This sort of step missed our check against measurements. Against 6 measured segregation enthalpies on Si(001) and Ge(001), r²SCAN+rVV10 was off by 0.29 eV on average (53% of their mean size), and too low in 4. On the same structures the error was 0.30 eV (53%) in HSE06-D3(BJ), 0.26 eV (47%) in rev-vdW-DF2, 0.28 eV (51%) in RPBE. Of 9 differences over 0.3 eV between those cases, r²SCAN+rVV10 had the right sign in 8, and was off by 0.39 eV (72%) on average. The references are all one laboratory's, from growth that may not have reached equilibrium, and no compound was checked. RPBE has no dispersion term, so can put a state that dispersion binds, as it does a large adsorbed molecule, far too high. The methods' agreement is therefore also counted without it. "], "members": [{"member": "(000-1)-2×2 with metal adatoms", "note": "Its own record lists a doubt. Its deep reference's carrier is trapped far from the dopant, so the value depends on that depth.", "r²SCAN+rVV10": -1.03, "HSE06-D3(BJ)": -1.03, "rev-vdW-DF2": -1.08, "RPBE": -1.13}, {"member": "(0001)-2×2 with metal adatoms", "note": "Its own record lists a doubt.", "r²SCAN+rVV10": -0.45, "HSE06-D3(BJ)": -0.49, "rev-vdW-DF2": -0.41, "RPBE": -0.39}, {"member": "(10-10)", "note": "Its own record lists a doubt. Its deep reference's carrier is trapped far from the dopant, so the value depends on that depth.", "r²SCAN+rVV10": -0.84, "HSE06-D3(BJ)": -0.83, "rev-vdW-DF2": -0.75, "RPBE": -0.77}, {"member": "(11-20)", "note": "Its own record lists a doubt. On a finer k-mesh, r²SCAN+rVV10 gives -0.99 eV. The program warned of one of its states in HSE06-D3(BJ).", "r²SCAN+rVV10": -1.13, "HSE06-D3(BJ)": -1.24, "rev-vdW-DF2": -0.88, "RPBE": -0.94}], "agreement": {"margin": 0.03, "all methods but RPBE": {"on_each_member's_sign": {"agree": 4, "disagree": 0}, "on_each_pair's_order": {"agree": 5, "disagree": 1}}, "all methods": {"on_each_member's_sign": {"agree": 4, "disagree": 0}, "on_each_pair's_order": {"agree": 5, "disagree": 1}}, "HSE06-D3(BJ) against r²SCAN+rVV10": {"on_each_member's_sign": {"agree": 4, "disagree": 0}, "on_each_pair's_order": {"agree": 6, "disagree": 0}, "mean_difference": -0.035, "mean_absolute_difference_as_percent_of_the_mean_size": 4.6, "mean_absolute_difference_in_changes_between_members_as_percent_of_their_mean_size": 17.9}, "rev-vdW-DF2 against r²SCAN+rVV10": {"on_each_member's_sign": {"agree": 4, "disagree": 0}, "on_each_pair's_order": {"agree": 5, "disagree": 1}, "mean_difference": 0.0825, "mean_absolute_difference_as_percent_of_the_mean_size": 12.5, "mean_absolute_difference_in_changes_between_members_as_percent_of_their_mean_size": 42.6}, "RPBE against r²SCAN+rVV10": {"on_each_member's_sign": {"agree": 4, "disagree": 0}, "on_each_pair's_order": {"agree": 5, "disagree": 1}, "mean_difference": 0.055, "mean_absolute_difference_as_percent_of_the_mean_size": 12.2, "mean_absolute_difference_in_changes_between_members_as_percent_of_their_mean_size": 39.5}}}]}